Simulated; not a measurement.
{"film": "organosilicate glass (SiCOH) with two methyl groups to three Si", "gas": "H₂", "bond": "Si–CH₃", "reaction": "Si–CH₃ + H₂ → Si–H + CH₄", "method": "Plane-wave PAW DFT in VASP 6.6.1, at Γ, in fixed periodic cells with one molecule and no spin. The learned potential PET-MAD, with D3(BJ), proposed paths from each bond's roomiest sides, chose the bonds that DFT repeats, and chose the optimiser's steps. r²SCAN+rVV10 converged every minimum and saddle on its own forces at 400 eV, and relaxed down both sides of each saddle. Vibrations, and the energies that an outcome or a doubt quotes, are also at those settings. The other energies are single points at those structures, at 600 eV and with harder PAW datasets for most non-metals, in r²SCAN+rVV10, r²SCAN, rev-vdW-DF2 and PBE0-D3(BJ), of which the last three may prefer other structures. The top and the products were also tried as a triplet and with opposed spins, in r²SCAN+rVV10.", "cells": "The film is modelled by 5 periodic cells, with no surface, which were chosen from 12 for a low energy and a wide gap. Each was built from chosen groups, with no dangling bond, by Wooten, Winer and Weaire's bond switching on our own rough springs, at a chosen 1.45 g/cm³, so its chemistry is assumed, and a deposited film has more defects. The learned potential PET-MAD-S 1.6 then relaxed each, with or without a brief anneal, and kept whichever of 50 or more local disturbances lowered it, and r²SCAN+rVV10 relaxed it to zero stress. This record uses 3 of them, with their atoms relaxed again in VASP.", "atoms_in_a_cell": {"Si": 27, "C": 18, "O": 45, "H": 54}, "check_against_measurements": "These reactions missed our check against the literature, which is thin, and covers only H₂O and H₂ at Si–O, Ge–O, Si–Si and Si–N. With zero-point energies, r²SCAN+rVV10's lowest energies of reaction were 0.5 to 1.6 eV under four measured enthalpies, in silica, a sodium silicate and amorphous silicon, with one sign right. That mean error of 1.1 eV, or 530% of their size, misses both our first mark of 35% and the looser 0.3 eV that replaced it. Looking afterwards, we found each measured value between our lowest and typical ones, so these quickly made cells' most strained bonds are probably weaker than those that such measurements see. Only two of three measured orders were right, as H₂ came out harder to free from silicon than from its nitride. Two barriers met their mark of 25% on average, which says little: H₂'s release from silicon was 36% too high, and SiO₂'s typical barrier for H₂O matched a value that a model only extrapolates from the growth of cracks.", "known_errors": "In 14 such reactions of small molecules, all four functionals put the top too low against CCSD(T), by 0.16 to 0.23 eV on average (12 to 18%). So their agreement doesn't bound the error, and a rate may be 10³ to 10⁴ times too high at 25 °C, though tunnelling would raise the true one. Their energies of reaction were 0.03 to 0.05 eV off (4 to 8%). At 26 bonds in films, none of them a sulphide or selenide, our second DFT code agreed in r²SCAN+rVV10 to about 0.01 eV (1 to 2%). So did a 2×2×2 mesh, but for In₂O₃ and silicon's Si–Si, where it was 0.05 to 0.08 eV higher (3 to 13%). The search can miss the molecule's lowest pose near a bond, which leaves a barrier too low. The rest is by the learned potential. In a cell twice as wide, tops moved by 0.05 eV on average (3%) and products by 0.08 eV (13%), mostly down. The choice of random bonds leaves a typical value unsure by about 0.2 eV (11% of a top, and 27% of an energy of reaction), and a lowest value depends on these cells' few most strained bonds. In eight cases of silicon's compounds with no metal, a search with twice the effort moved no lowest or median top or energy of reaction by over 0.07 eV (7% of their mean size).", "definitions": "The molecule H–Y splits across one of the film's bonds M–X, to give M–Y and X–H. Here M is Si, X is C, and Y is the molecule's other H. Energies over the free gas include the strain of making room in a cell of fixed volume, which a surface would spare, and which can outweigh the bonds' own energies in a dense film or for a large molecule. The molecule reacts alone, inside the film. A second molecule, a surface, a charge or a radical can lower the barrier greatly. Other reactions, as where H goes to an atom that isn't bonded to M, weren't searched, and may be easier or end lower. These products too may lie lower once they have moved further apart. The top is the path's highest saddle, and the barrier counts from the lowest minimum found before it, which is usually the intact molecule near the bond or bound to M. Its way through the film to that minimum isn't included, and may be the slower step. The potential also proposed other forms of the molecule and of the products near the path's two ends, and the ways between those and the path weren't followed. The energy of reaction is that of the products' lowest form found, with the molecule that leaves taken to the gas. Where the film relaxed lower once the gas was taken away, energies count from that. Rates are for one bond, by harmonic transition-state theory, with no tunnelling or back reaction. Only the molecule, M, X and X's own H vibrate, none more softly than 60 cm⁻¹. A prefactor goes with the barrier as given, and so holds the zero-point term. The rate at 1 bar is the rate once there times the chance that a molecule is there, in equilibrium with an ideal gas, and free energies have each gas at 1 bar. The film needn't last at these temperatures.", "search": "The cells have 54 such bonds. The potential searched 24 at random, and 24 more whose tops or products were their cell's lowest in a quicker look at the rest. At the random ones it found a saddle at 24. Those counts aren't DFT's.", "summary_eV": {"the lowest top over the free gas": {"r²SCAN+rVV10": 2.8, "r²SCAN": 2.91, "rev-vdW-DF2": 2.8, "PBE0-D3(BJ)": 2.83}, "the barrier at the bond with the lowest top": {"r²SCAN+rVV10": 2.84, "r²SCAN": 2.87, "rev-vdW-DF2": 2.81, "PBE0-D3(BJ)": 2.88}, "the lowest energy of reaction": {"r²SCAN+rVV10": -0.15, "r²SCAN": -0.32, "rev-vdW-DF2": -0.18, "PBE0-D3(BJ)": -0.2}, "a typical top over the free gas": {"r²SCAN+rVV10": 2.97, "r²SCAN": 3.06, "rev-vdW-DF2": 2.95, "PBE0-D3(BJ)": 2.99, "note": "It's over 3 bonds."}, "a typical barrier": {"r²SCAN+rVV10": 3.05, "r²SCAN": 3.07, "rev-vdW-DF2": 3.05, "PBE0-D3(BJ)": 3.1, "note": "It's over 3 bonds."}, "a typical energy of reaction": {"r²SCAN+rVV10": -0.02, "r²SCAN": -0.17, "rev-vdW-DF2": -0.03, "PBE0-D3(BJ)": -0.06, "note": "It's over 3 bonds."}}, "methods_agree_on": {"the sign of the lowest energy of reaction": true, "the sign of a typical energy of reaction": true, "the order of the bonds' tops": true, "the order of their energies of reaction": true}, "bonds": [{"cell": 1, "atoms_M_and_X": [13, 28], "chosen_for": "low products", "outcome": "The path has one saddle.", "over_the_free_gas_and_the_bare_film_eV": {"before the top": {"r²SCAN+rVV10": 0.0, "r²SCAN": 0.08, "rev-vdW-DF2": 0.02, "PBE0-D3(BJ)": -0.02}, "top": {"r²SCAN+rVV10": 2.98, "r²SCAN": 3.08, "rev-vdW-DF2": 2.98, "PBE0-D3(BJ)": 3.0}, "products": {"r²SCAN+rVV10": -0.15, "r²SCAN": -0.32, "rev-vdW-DF2": -0.18, "PBE0-D3(BJ)": -0.2}}, "barrier_eV": {"r²SCAN+rVV10": 2.97, "r²SCAN": 3.0, "rev-vdW-DF2": 2.96, "PBE0-D3(BJ)": 3.02}, "r²SCAN+rVV10": {"zero-point_energies_to_add_eV": {"before the top": 0.06, "top": 0.13, "products": 0.16}, "top's_imaginary_wavenumber_with_the_rest_of_the_film_held_per_cm": 1187, "bare_film": {"M's_neighbours_Å": "O 1.62, O 1.63, O 1.63, C 1.84", "X's_neighbours_Å": "H 1.09, H 1.09, H 1.10, Si 1.84", "angles_at_X_from_M_degrees": [107, 112, 113], "distances_Å": {"M–X": 1.84}, "Bader_charges": {"M": 3.15, "X": -0.76}, "gap_at_Γ_eV": {"r²SCAN+rVV10": 6.13, "PBE0-D3(BJ)": 7.91}}, "before the top": {"distances_Å": {"M–X": 1.84, "M–Y": 3.39, "Y–H": 0.74, "X–H": 3.35}, "Bader_charges": {"M": 3.15, "X": -0.77, "Y": 0.0, "H": -0.01}, "Y's_neighbours_Å": "H 0.74", "gap_at_Γ_eV": {"r²SCAN+rVV10": 6.18, "PBE0-D3(BJ)": 7.96}}, "top": {"distances_Å": {"M–X": 2.15, "M–Y": 1.69, "Y–H": 1.15, "X–H": 1.33}, "Bader_charges": {"M": 3.19, "X": -0.54, "Y": -0.52, "H": 0.1}, "other_bonds_changed": {"made": {"Si(M)–H(H)": 1}}, "gap_at_Γ_eV": {"r²SCAN+rVV10": 4.75, "PBE0-D3(BJ)": 6.33}}, "products": {"distances_Å": {"M–Y": 1.47}, "Bader_charges": {"M": 3.13, "Y": -0.67}, "Y's_neighbours_Å": "Si 1.47", "gap_at_Γ_eV": {"r²SCAN+rVV10": 6.18, "PBE0-D3(BJ)": 7.95}}, "atoms_about_M_at_the_top_Å": "Si(M) 0.00 0.00 0.00; H(H) 1.02 -0.43 -1.17; O 0.42 1.50 0.50; O -0.01 -1.31 0.98; O -1.62 0.24 -0.23; H(Y) 1.66 -0.23 -0.24; C(X) 0.05 -0.58 -2.07; H -0.69 -1.38 -1.99; H -0.35 0.32 -2.52; H 0.89 -0.93 -2.68; Si 0.94 -2.64 1.03; H 2.28 1.46 -1.63; O 1.25 -3.09 -0.52; H 3.00 1.90 0.89; H 3.11 -1.60 1.31; H -2.61 0.09 -2.98; H 2.27 1.03 -3.36; H 0.62 -2.92 -3.68", "rates": {"25 °C": {"log10_prefactor_per_s": 10.4, "log10_rate_once_there_per_s": -39.9, "log10_rate_at_1_bar_per_s": -44.9, "its_range_over_the_methods": [-46.6, -44.9], "free_energy_of_reaction_eV": -0.11}, "400 °C": {"log10_prefactor_per_s": 10.4, "log10_rate_once_there_per_s": -11.9, "log10_rate_at_1_bar_per_s": -16.3, "its_range_over_the_methods": [-17.0, -16.3], "free_energy_of_reaction_eV": -0.2}, "900 °C": {"log10_prefactor_per_s": 10.2, "log10_rate_once_there_per_s": -2.5, "log10_rate_at_1_bar_per_s": -6.5, "its_range_over_the_methods": [-7.0, -6.5], "free_energy_of_reaction_eV": -0.25}}}}, {"cell": 2, "atoms_M_and_X": [6, 28], "chosen_for": "being typical", "outcome": "The path has one saddle.", "over_the_free_gas_and_the_bare_film_eV": {"before the top": {"r²SCAN+rVV10": -0.04, "r²SCAN": 0.03, "rev-vdW-DF2": -0.04, "PBE0-D3(BJ)": -0.07}, "top": {"r²SCAN+rVV10": 2.97, "r²SCAN": 3.06, "rev-vdW-DF2": 2.93, "PBE0-D3(BJ)": 2.99}, "products": {"r²SCAN+rVV10": -0.06, "r²SCAN": -0.2, "rev-vdW-DF2": -0.07, "PBE0-D3(BJ)": -0.09}}, "barrier_eV": {"r²SCAN+rVV10": 3.01, "r²SCAN": 3.04, "rev-vdW-DF2": 2.98, "PBE0-D3(BJ)": 3.07}, "r²SCAN+rVV10": {"zero-point_energies_to_add_eV": {"before the top": 0.05, "top": 0.14, "products": 0.18}, "top's_imaginary_wavenumber_with_the_rest_of_the_film_held_per_cm": 1292, "bare_film": {"M's_neighbours_Å": "O 1.62, O 1.62, O 1.64, C 1.83", "X's_neighbours_Å": "H 1.09, H 1.09, H 1.10, Si 1.83", "angles_at_X_from_M_degrees": [109, 111, 112], "distances_Å": {"M–X": 1.83}, "Bader_charges": {"M": 3.16, "X": -0.78}, "gap_at_Γ_eV": {"r²SCAN+rVV10": 6.23, "PBE0-D3(BJ)": 7.97}}, "before the top": {"distances_Å": {"M–X": 1.83, "M–Y": 5.96, "Y–H": 0.74, "X–H": 5.06}, "Bader_charges": {"M": 3.16, "X": -0.78, "Y": -0.02, "H": 0.02}, "Y's_neighbours_Å": "H 0.74", "gap_at_Γ_eV": {"r²SCAN+rVV10": 6.29, "PBE0-D3(BJ)": 8.04}}, "top": {"distances_Å": {"M–X": 2.15, "M–Y": 1.66, "Y–H": 1.12, "X–H": 1.36}, "Bader_charges": {"M": 3.19, "X": -0.55, "Y": -0.5, "H": 0.11}, "other_bonds_changed": {"made": {"Si(M)–H(H)": 1}}, "gap_at_Γ_eV": {"r²SCAN+rVV10": 5.06, "PBE0-D3(BJ)": 6.63}}, "products": {"distances_Å": {"M–Y": 1.47}, "Bader_charges": {"M": 3.14, "Y": -0.67}, "Y's_neighbours_Å": "Si 1.47", "gap_at_Γ_eV": {"r²SCAN+rVV10": 6.3, "PBE0-D3(BJ)": 8.03}}, "atoms_about_M_at_the_top_Å": "Si(M) 0.00 0.00 0.00; H(H) 0.33 1.56 0.03; O 1.37 -0.84 0.29; O -0.83 -0.23 -1.39; O -1.02 -0.75 1.06; H(Y) 0.94 1.11 -0.80; C(X) -0.53 1.79 1.07; H -1.61 1.73 0.94; H -0.25 1.49 2.07; Si -2.32 -0.90 -1.55; Si 1.99 -2.18 -0.37; H -0.23 2.83 0.91; H 0.92 0.70 -3.03; H 2.08 3.15 1.00; C 1.82 0.40 -3.57; H 2.67 0.94 -3.16; H 1.15 3.56 -2.48; H 0.72 3.42 3.22", "rates": {"25 °C": {"log10_prefactor_per_s": 9.9, "log10_rate_once_there_per_s": -41.0, "log10_rate_at_1_bar_per_s": -44.9, "its_range_over_the_methods": [-46.4, -44.2], "free_energy_of_reaction_eV": 0.02}, "400 °C": {"log10_prefactor_per_s": 10.0, "log10_rate_once_there_per_s": -12.6, "log10_rate_at_1_bar_per_s": -16.2, "its_range_over_the_methods": [-16.9, -15.9], "free_energy_of_reaction_eV": -0.03}, "900 °C": {"log10_prefactor_per_s": 9.9, "log10_rate_once_there_per_s": -3.1, "log10_rate_at_1_bar_per_s": -6.5, "its_range_over_the_methods": [-6.9, -6.3], "free_energy_of_reaction_eV": -0.03}}}}, {"cell": 2, "atoms_M_and_X": [18, 45], "chosen_for": "being typical", "outcome": "The path has one saddle.", "over_the_free_gas_and_the_bare_film_eV": {"before the top": {"r²SCAN+rVV10": -0.11, "r²SCAN": -0.04, "rev-vdW-DF2": -0.14, "PBE0-D3(BJ)": -0.14}, "top": {"r²SCAN+rVV10": 2.95, "r²SCAN": 3.03, "rev-vdW-DF2": 2.92, "PBE0-D3(BJ)": 2.97}, "products": {"r²SCAN+rVV10": 0.01, "r²SCAN": -0.15, "rev-vdW-DF2": 0.02, "PBE0-D3(BJ)": -0.04}}, "barrier_eV": {"r²SCAN+rVV10": 3.07, "r²SCAN": 3.07, "rev-vdW-DF2": 3.06, "PBE0-D3(BJ)": 3.12}, "r²SCAN+rVV10": {"zero-point_energies_to_add_eV": {"before the top": 0.03, "top": 0.13, "products": 0.19}, "top's_imaginary_wavenumber_with_the_rest_of_the_film_held_per_cm": 1275, "bare_film": {"M's_neighbours_Å": "O 1.62, O 1.63, O 1.63, C 1.84", "X's_neighbours_Å": "H 1.09, H 1.10, H 1.10, Si 1.84", "angles_at_X_from_M_degrees": [110, 110, 111], "distances_Å": {"M–X": 1.84}, "Bader_charges": {"M": 3.15, "X": -0.76}, "gap_at_Γ_eV": {"r²SCAN+rVV10": 6.23, "PBE0-D3(BJ)": 7.97}}, "before the top": {"distances_Å": {"M–X": 1.84, "M–Y": 4.36, "Y–H": 0.75, "X–H": 4.25}, "Bader_charges": {"M": 3.15, "X": -0.76, "Y": 0.01, "H": -0.01}, "Y's_neighbours_Å": "H 0.75", "gap_at_Γ_eV": {"r²SCAN+rVV10": 6.25, "PBE0-D3(BJ)": 7.99}}, "top": {"distances_Å": {"M–X": 2.17, "M–Y": 1.68, "Y–H": 1.13, "X–H": 1.35}, "Bader_charges": {"M": 3.18, "X": -0.57, "Y": -0.51, "H": 0.11}, "other_bonds_changed": {"made": {"Si(M)–H(H)": 1}}, "gap_at_Γ_eV": {"r²SCAN+rVV10": 4.73, "PBE0-D3(BJ)": 6.29}}, "products": {"distances_Å": {"M–Y": 1.47}, "Bader_charges": {"M": 3.12, "Y": -0.67}, "Y's_neighbours_Å": "Si 1.47", "gap_at_Γ_eV": {"r²SCAN+rVV10": 6.28, "PBE0-D3(BJ)": 8.02}}, "atoms_about_M_at_the_top_Å": "Si(M) 0.00 0.00 0.00; H(H) -0.83 -1.37 -0.20; O 0.92 -0.16 1.34; O -1.10 1.21 -0.12; O 1.18 0.57 -1.03; H(Y) -1.16 -0.93 0.79; C(X) -0.26 -1.64 -1.40; H -0.44 -1.06 -2.30; H 0.75 -2.06 -1.39; H -0.99 -2.46 -1.39; O -3.46 0.14 -0.60; H -3.22 -2.47 0.78; H -0.93 -4.14 -0.10", "rates": {"25 °C": {"log10_prefactor_per_s": 8.6, "log10_rate_once_there_per_s": -43.2, "log10_rate_at_1_bar_per_s": -44.5, "its_range_over_the_methods": [-45.8, -44.1], "free_energy_of_reaction_eV": 0.08}, "400 °C": {"log10_prefactor_per_s": 8.6, "log10_rate_once_there_per_s": -14.3, "log10_rate_at_1_bar_per_s": -16.1, "its_range_over_the_methods": [-16.6, -15.9], "free_energy_of_reaction_eV": 0.04}, "900 °C": {"log10_prefactor_per_s": 8.5, "log10_rate_once_there_per_s": -4.7, "log10_rate_at_1_bar_per_s": -6.4, "its_range_over_the_methods": [-6.8, -6.3], "free_energy_of_reaction_eV": 0.04}}}}, {"cell": 3, "atoms_M_and_X": [5, 28], "chosen_for": "being typical", "outcome": "The path has one saddle.", "over_the_free_gas_and_the_bare_film_eV": {"before the top": {"r²SCAN+rVV10": -0.09, "r²SCAN": -0.03, "rev-vdW-DF2": -0.12, "PBE0-D3(BJ)": -0.13}, "top": {"r²SCAN+rVV10": 2.99, "r²SCAN": 3.07, "rev-vdW-DF2": 2.98, "PBE0-D3(BJ)": 3.01}, "products": {"r²SCAN+rVV10": -0.02, "r²SCAN": -0.16, "rev-vdW-DF2": -0.03, "PBE0-D3(BJ)": -0.05}}, "barrier_eV": {"r²SCAN+rVV10": 3.08, "r²SCAN": 3.1, "rev-vdW-DF2": 3.1, "PBE0-D3(BJ)": 3.13}, "r²SCAN+rVV10": {"zero-point_energies_to_add_eV": {"before the top": 0.03, "top": 0.14, "products": 0.19}, "top's_imaginary_wavenumber_with_the_rest_of_the_film_held_per_cm": 1293, "bare_film": {"M's_neighbours_Å": "O 1.62, O 1.63, O 1.64, C 1.83", "X's_neighbours_Å": "H 1.09, H 1.09, H 1.10, Si 1.83", "angles_at_X_from_M_degrees": [109, 110, 113], "distances_Å": {"M–X": 1.83}, "Bader_charges": {"M": 3.15, "X": -0.7}, "gap_at_Γ_eV": {"r²SCAN+rVV10": 6.12, "PBE0-D3(BJ)": 7.88}}, "before the top": {"distances_Å": {"M–X": 1.83, "M–Y": 4.32, "Y–H": 0.75, "X–H": 3.36}, "Bader_charges": {"M": 3.15, "X": -0.74, "Y": -0.02, "H": 0.02}, "Y's_neighbours_Å": "H 0.75", "gap_at_Γ_eV": {"r²SCAN+rVV10": 6.18, "PBE0-D3(BJ)": 7.97}}, "top": {"distances_Å": {"M–X": 2.14, "M–Y": 1.67, "Y–H": 1.13, "X–H": 1.36}, "Bader_charges": {"M": 3.19, "X": -0.51, "Y": -0.5, "H": 0.11}, "other_bonds_changed": {"made": {"Si(M)–H(H)": 1}}, "gap_at_Γ_eV": {"r²SCAN+rVV10": 4.98, "PBE0-D3(BJ)": 6.59}}, "products": {"distances_Å": {"M–Y": 1.46}, "Bader_charges": {"M": 3.12, "Y": -0.66}, "Y's_neighbours_Å": "Si 1.46", "gap_at_Γ_eV": {"r²SCAN+rVV10": 6.16, "PBE0-D3(BJ)": 7.91}}, "atoms_about_M_at_the_top_Å": "Si(M) 0.00 0.00 0.00; H(H) 0.08 -0.98 1.26; O -0.99 1.27 0.30; O -0.39 -1.00 -1.24; O 1.30 0.81 -0.61; H(Y) -1.01 -0.83 1.04; C(X) 1.44 -1.06 1.19; H 1.90 -1.60 0.36; H 2.07 -0.25 1.55; Si -1.33 -0.78 -2.53; H 1.26 -1.76 2.01; H -0.12 1.43 2.95; H -3.42 -0.38 1.11; H -1.01 -2.46 3.23; H 2.70 -3.48 2.13", "rates": {"25 °C": {"log10_prefactor_per_s": 8.3, "log10_rate_once_there_per_s": -43.8, "log10_rate_at_1_bar_per_s": -45.7, "its_range_over_the_methods": [-47.0, -45.6], "free_energy_of_reaction_eV": 0.09}, "400 °C": {"log10_prefactor_per_s": 8.4, "log10_rate_once_there_per_s": -14.7, "log10_rate_at_1_bar_per_s": -16.9, "its_range_over_the_methods": [-17.5, -16.8], "free_energy_of_reaction_eV": 0.08}, "900 °C": {"log10_prefactor_per_s": 8.3, "log10_rate_once_there_per_s": -5.0, "log10_rate_at_1_bar_per_s": -7.1, "its_range_over_the_methods": [-7.5, -7.1], "free_energy_of_reaction_eV": 0.13}}}}, {"cell": 3, "atoms_M_and_X": [15, 35], "chosen_for": "a low top", "outcome": "The path has one saddle.", "over_the_free_gas_and_the_bare_film_eV": {"before the top": {"r²SCAN+rVV10": -0.04, "r²SCAN": 0.04, "rev-vdW-DF2": -0.02, "PBE0-D3(BJ)": -0.06}, "top": {"r²SCAN+rVV10": 2.8, "r²SCAN": 2.91, "rev-vdW-DF2": 2.8, "PBE0-D3(BJ)": 2.83}, "products": {"r²SCAN+rVV10": -0.05, "r²SCAN": -0.21, "rev-vdW-DF2": -0.06, "PBE0-D3(BJ)": -0.09}}, "barrier_eV": {"r²SCAN+rVV10": 2.84, "r²SCAN": 2.87, "rev-vdW-DF2": 2.81, "PBE0-D3(BJ)": 2.88}, "r²SCAN+rVV10": {"zero-point_energies_to_add_eV": {"before the top": 0.06, "top": 0.13, "products": 0.18}, "top's_imaginary_wavenumber_with_the_rest_of_the_film_held_per_cm": 1309, "bare_film": {"M's_neighbours_Å": "O 1.63, O 1.63, O 1.64, C 1.83", "X's_neighbours_Å": "H 1.09, H 1.09, H 1.10, Si 1.83", "angles_at_X_from_M_degrees": [110, 111, 113], "distances_Å": {"M–X": 1.83}, "Bader_charges": {"M": 3.15, "X": -0.8}, "gap_at_Γ_eV": {"r²SCAN+rVV10": 6.12, "PBE0-D3(BJ)": 7.88}}, "before the top": {"distances_Å": {"M–X": 1.83, "M–Y": 3.64, "Y–H": 0.74, "X–H": 4.34}, "Bader_charges": {"M": 3.15, "X": -0.76, "Y": 0.0, "H": 0.0}, "Y's_neighbours_Å": "H 0.74", "gap_at_Γ_eV": {"r²SCAN+rVV10": 6.15, "PBE0-D3(BJ)": 7.92}}, "top": {"distances_Å": {"M–X": 2.15, "M–Y": 1.66, "Y–H": 1.12, "X–H": 1.37}, "Bader_charges": {"M": 3.19, "X": -0.54, "Y": -0.5, "H": 0.12}, "other_bonds_changed": {"made": {"Si(M)–H(H)": 1}}, "gap_at_Γ_eV": {"r²SCAN+rVV10": 4.93, "PBE0-D3(BJ)": 6.5}}, "products": {"distances_Å": {"M–Y": 1.46}, "Bader_charges": {"M": 3.12, "Y": -0.66}, "Y's_neighbours_Å": "Si 1.46", "gap_at_Γ_eV": {"r²SCAN+rVV10": 6.13, "PBE0-D3(BJ)": 7.89}}, "atoms_about_M_at_the_top_Å": "Si(M) 0.00 0.00 0.00; H(H) 1.40 -0.25 -0.73; O 0.19 1.25 1.02; O -1.14 0.16 -1.17; O -0.75 -1.12 0.96; H(Y) 1.02 0.74 -1.08; C(X) 1.61 -1.42 -0.04; H 1.85 -1.43 1.03; H 1.08 -2.32 -0.34; H 2.56 -1.39 -0.60; H 3.38 0.78 -0.07; H 0.39 2.45 -2.62; O 1.70 -1.48 -3.18", "rates": {"25 °C": {"log10_prefactor_per_s": 10.2, "log10_rate_once_there_per_s": -37.8, "log10_rate_at_1_bar_per_s": -42.0, "its_range_over_the_methods": [-43.8, -41.9], "free_energy_of_reaction_eV": 0.02}, "400 °C": {"log10_prefactor_per_s": 10.3, "log10_rate_once_there_per_s": -11.0, "log10_rate_at_1_bar_per_s": -15.0, "its_range_over_the_methods": [-15.8, -15.0], "free_energy_of_reaction_eV": -0.04}, "900 °C": {"log10_prefactor_per_s": 10.1, "log10_rate_once_there_per_s": -2.1, "log10_rate_at_1_bar_per_s": -5.8, "its_range_over_the_methods": [-6.3, -5.8], "free_energy_of_reaction_eV": -0.05}}}}, {"cell": 3, "atoms_M_and_X": [25, 30], "chosen_for": "a low top", "outcome": "The path has one saddle.", "over_the_free_gas_and_the_bare_film_eV": {"before the top": {"r²SCAN+rVV10": -0.11, "r²SCAN": -0.03, "rev-vdW-DF2": -0.12, "PBE0-D3(BJ)": -0.13}, "top": {"r²SCAN+rVV10": 2.89, "r²SCAN": 2.97, "rev-vdW-DF2": 2.88, "PBE0-D3(BJ)": 2.92}, "products": {"r²SCAN+rVV10": 0.05, "r²SCAN": -0.11, "rev-vdW-DF2": 0.06, "PBE0-D3(BJ)": 0.01}}, "barrier_eV": {"r²SCAN+rVV10": 3.0, "r²SCAN": 3.0, "rev-vdW-DF2": 2.99, "PBE0-D3(BJ)": 3.05}, "r²SCAN+rVV10": {"zero-point_energies_to_add_eV": {"before the top": 0.04, "top": 0.13, "products": 0.18}, "top's_imaginary_wavenumber_with_the_rest_of_the_film_held_per_cm": 1270, "bare_film": {"M's_neighbours_Å": "O 1.63, O 1.63, O 1.63, C 1.84", "X's_neighbours_Å": "H 1.09, H 1.10, H 1.10, Si 1.84", "angles_at_X_from_M_degrees": [110, 111, 112], "distances_Å": {"M–X": 1.84}, "Bader_charges": {"M": 3.15, "X": -0.8}, "gap_at_Γ_eV": {"r²SCAN+rVV10": 6.12, "PBE0-D3(BJ)": 7.88}}, "before the top": {"distances_Å": {"M–X": 1.84, "M–Y": 3.49, "Y–H": 0.75, "X–H": 4.04}, "Bader_charges": {"M": 3.15, "X": -0.77, "Y": -0.01, "H": 0.01}, "Y's_neighbours_Å": "H 0.75", "gap_at_Γ_eV": {"r²SCAN+rVV10": 6.16, "PBE0-D3(BJ)": 7.92}}, "top": {"distances_Å": {"M–X": 2.16, "M–Y": 1.66, "Y–H": 1.13, "X–H": 1.36}, "Bader_charges": {"M": 3.19, "X": -0.55, "Y": -0.51, "H": 0.12}, "other_bonds_changed": {"made": {"Si(M)–H(H)": 1}}, "gap_at_Γ_eV": {"r²SCAN+rVV10": 4.74, "PBE0-D3(BJ)": 6.32}}, "products": {"distances_Å": {"M–Y": 1.47}, "Bader_charges": {"M": 3.12, "Y": -0.66}, "Y's_neighbours_Å": "Si 1.47", "gap_at_Γ_eV": {"r²SCAN+rVV10": 6.17, "PBE0-D3(BJ)": 7.92}}, "atoms_about_M_at_the_top_Å": "Si(M) 0.00 0.00 0.00; H(H) 0.97 -1.10 0.67; O 0.51 1.44 0.58; O -1.55 -0.48 0.23; O -0.11 0.39 -1.60; H(Y) 0.38 -0.61 1.50; C(X) 1.48 -1.48 -0.53; H 0.91 -2.05 -1.26; H 2.22 -0.84 -1.01; H 2.02 -2.19 0.12; H -1.26 0.87 2.69; O -1.39 -2.76 1.52", "rates": {"25 °C": {"log10_prefactor_per_s": 9.6, "log10_rate_once_there_per_s": -41.1, "log10_rate_at_1_bar_per_s": -43.3, "its_range_over_the_methods": [-44.7, -43.1], "free_energy_of_reaction_eV": 0.12}, "400 °C": {"log10_prefactor_per_s": 9.7, "log10_rate_once_there_per_s": -12.8, "log10_rate_at_1_bar_per_s": -15.5, "its_range_over_the_methods": [-16.1, -15.4], "free_energy_of_reaction_eV": 0.08}, "900 °C": {"log10_prefactor_per_s": 9.5, "log10_rate_once_there_per_s": -3.4, "log10_rate_at_1_bar_per_s": -6.0, "its_range_over_the_methods": [-6.4, -6.0], "free_energy_of_reaction_eV": 0.08}}}}], "run_times": ["r²SCAN+rVV10 relaxation of the film alone, in VASP, 3 runs (144 atoms): 359 to 637 s each on 16 vCPUs (AMD EPYC, Intel Xeon).", "a search for the reaction's paths with the learned potential PET-MAD and D3(BJ), 3 runs (146 atoms): 4,828 to 7,071 s each on 8 vCPUs (AMD EPYC, Intel Xeon).", "r²SCAN+rVV10 search for the saddle and its two sides, in VASP, with the learned potential PET-MAD choosing the steps, 6 runs (146 atoms): 1,904 to 4,121 s each on 16 vCPUs (AMD EPYC, Intel Xeon).", "r²SCAN+rVV10 relaxation of the products, in VASP, with the learned potential PET-MAD choosing the steps, 12 runs (141 atoms): 244 to 634 s each on 16 vCPUs (AMD EPYC, Intel Xeon).", "single points in r²SCAN+rVV10, then rev-vdW-DF2, then r²SCAN, then PBE0-D3(BJ), in VASP, 23 runs (2 to 146 atoms): 162 to 2,020 s each on 16 vCPUs (AMD EPYC, Intel Xeon).", "r²SCAN+rVV10 vibrations of the reacting atoms, by finite differences, in VASP, 24 runs (141 to 146 atoms): 622 to 2,622 s each on 16 vCPUs (AMD EPYC, Intel Xeon).", "r²SCAN+rVV10 single points with no spin, opposed spins and as a triplet, in VASP, 12 runs (141 to 146 atoms): 527 to 1,604 s each on 16 vCPUs (AMD EPYC, Intel Xeon).", "r²SCAN+rVV10 relaxation of the film once the gas is taken out, in VASP, with the learned potential PET-MAD choosing the steps, 6 runs (144 atoms): 184 to 756 s each on 16 vCPUs (AMD EPYC, Intel Xeon).", "r²SCAN+rVV10 relaxation and vibrations of the free gas, in VASP, 2 runs (2 to 5 atoms): 198 to 632 s each on 16 vCPUs (AMD EPYC, Intel Xeon)."]}